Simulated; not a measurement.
{"film": "Ru", "face": "Ru(0001)", "precursor": "RuO4", "co_reactants": ["HCOOH"], "about": "A calculated cycle of thermal atomic layer deposition (ALD), in growth on one face of the film itself, so it says nothing of nucleation on another material. Its values are calculated, and use a measurement only where they say so. The precursor and the process may never have been tried, and volatility wasn't calculated. * marks an adsorbed species, (g) a gas and (s) a solid. Formulas show which atoms are joined, and no multiple bonds.", "caveat": "In rev-vdW-DF2's tests of this slab with Cl, CO and an adatom, a finer k-mesh than the energies' moved an energy of adsorption by up to 0.01 eV (0.5%), a wider cell (where the site was the same) by 0.01 eV (0.6%), and more held layers by 0.07 eV (3.3%), where the percentages are of those energies' mean size.", "series": ["Thermal ALD on Ru(0001) with HCOOH, in which the metal's precursor changes", "Thermal ALD on Ru(0001) from RuO4, in which the co-reactant changes", "Thermal ALD from RuO4 and HCOOH, in which the film or its face changes"], "conditions": "RuO4 at 10 Pa for 2 s, then HCOOH at 100 Pa for 10 s, each followed by 5 s in vacuum.", "method": {"slab": "The slab was cut from the crystal at rev-vdW-DF2's lattice (a = 2.711, c = 4.276 Å), and is 6.4 Å thick, with its lowest 50% of atoms held.", "dft": "Plane-wave PAW DFT in our DFT code. Each adsorbed fragment and each step was calculated alone on a slab about 11 to 14 Å wide. Learned potentials proposed poses and paths, and rev-vdW-DF2 gave the structures and the adsorbates' harmonic vibrations. r²SCAN+rVV10, optB88-vdW and RPBE are single points on those. optB88-vdW is close kin to rev-vdW-DF2, so their agreement shows little. RPBE has no dispersion, and can leave a molecule unbound on those structures, which acts as a false barrier to its landing, so its kinetics means little for bulky precursors.", "network": "The steps were listed by rule: the loss of each ligand, the scissions of small fragments, chosen transfers of H and of ligands, and the ways to volatile products. A step outside that list may be faster. A metal complex or silane that any of our cycles doses is taken only in the pose in which it lands, even where a step makes it on the face. Some have a form that is lower by 0.2 to about 2 eV, so such a step can be far too slow. No step here joins C* to C2*, which can matter. ", "rates": "Harmonic transition-state theory, on the adsorbates' own modes less a saddle's lowest, with those under 50 cm⁻¹ raised to that, and ideal gases with their full entropy. There's no tunnelling, and equivalent paths count once. Diffusion and a molecule's landing in its adsorbed state are assumed to have no barrier. An atom joins or leaves a solid, with no barrier, as a bare adatom. On a flat face a lone one usually lies well above the solid, so the last ligand may leave more easily at a real step or island. A metal atom can also do so with one of the face's O, as at a kink, and in a further run with one halogen. Either can give etching, which may or may not be real. Where DFT's layers of a compound film's own elements, or of Al or Zn, gather into islands, atoms also pass straight between those and the solids, which can speed etching as well as growth, though a step's values are a lone adatom's. Other atoms first have to leave theirs.", "simulation": "Our own mean-field rate equations, with 15 sites a nm² and nothing fitted to measurements, ran from the clean face for up to 100 cycles. Residues can go on building up for thousands, so even a growth that isn't marked as still changing may later fall, or stop. By-products never return, one with a metal, Si or B but no C or H leaves no faster than its vapour pressure in that functional allows (where it isn't also a reactant, and the calculated solids and 100 Pa of O2 can make it up; RPBE's is often many powers of ten above the others', and can give false etching), and the face keeps its structure. In a cycle, residues stay on top and block the face, and a solid that their chemical potentials favour is only noted. The precursor was also run by itself, on the steps that all its cycles on this face share, and once more with its metal's carbides, nitrides, oxides and phosphides free to grow and one atomic layer of the film within reach. Any carbon of its own can also become graphite, with no barrier, in a third such run, and in no other. In those three its own O, and its N except on a nitride, are crowded as its other fragments are. No other solid has a surface of its own, so the model can miss the growth of an oxide that ends a real window. The cycles ended sooner only where they repeated exactly, or were very slow to integrate. Any others are marked as still changing if their deposit varied by over 5% plus 0.005 atoms a nm² in the last 30, unless they swing. A swing's mean can depend on the time steps. Bare foreign adatoms that are under 1e-20 a site name no solid, unless the face also holds islands of them, or bare carbon chains.", "crowding": "A fragment's binding weakens as in DFT's layers of it, or of one with the same two or more atoms other than H, and steeply beyond the densest, which a small cell can make too sharp for a large ligand. Any other, and NH3, is raised by the layer's spreading pressure times its van der Waals footprint, and if it's volatile by at most its binding. Any attraction in DFT's layers is left out, unless single atoms gather into islands. A gas with a calculated vapour pressure counts as volatile above 1e-4 Pa, a sharp switch that can itself start or stop the growth. Only this cycle's own layers lend their curves, so another cycle on this face may crowd the same fragment differently. A molecule that may lie on top of the layer takes almost no room, so one that evaporates slowly can pile up past a layer. A metal complex's saddle is raised as its reactants are, and any other by the mean of its two sides. There are no hydrogen bonds between unlike species, so NH3 and H2O are hindered too much. In 5678 of our rev-vdW-DF2 calculations of a fragment or a saddle in a layer of another, made after this rule was chosen, the mean rise was 0.52 eV, and 0.80 eV by this rule, whose mean error was 0.50 eV (77% of the rises' mean size). 40% of those layers were of O, CO, Cl or F, and 75% on pure metals. A full layer can jam, since a step's products need their whole size in it, which can give a false lack of growth. Growth can be very sensitive to those sizes: making one residue 7% smaller cut one cycle's a hundredfold, and giving fragments that differ only in H their own sizes, in place of one, moved some onsets by over 200 K, in several functionals alike. The model also assumes that H crowds only H, that bare metal atoms crowd only each other, that a co-reactant's own O, N, halogen, Si, B, Al or Zn species crowd only each other (but for O beside a halide or oxide precursor), and that all the rest crowd each other. In DFT's layers those groups do crowd each other. The assumption stands in for a real layer's defects and for reactions on top of it, so the groups' amounts can add up to more than a real face holds. One further run has a single group."}, "checks_against_measurements": ["This model missed our pass mark against published processes (70% of each outcome right, and temperatures within 50 K, better than guessing their median and 75% in order). So did an earlier version, whose cases guided its changes. It ran at its own doses, on flat faces, and is fitted to no case, but wasn't built blind to any. Growth counted, self-limited or not, at any temperature that the paper tried, unless one foreign solid stayed favoured. The figures are rev-vdW-DF2's. Its new cases are too few for a pass. Of 6 processes that grew the metal, it grew it in 3, but all of those are just old cases with one more dose. In 6 that grew an oxide or a nitride, it grew no metal, but nothing else either. For 7 precursors, its temperatures of decomposition were a mean 219 K from the published ones (42% of the absolute temperature; +162 K with its sign), or 120 K (23%; +40 K) if their carbon can become graphite, against 85 K for guessing their median. Many of the published ones are only upper bounds, and one is disputed. On the old cases, which are no test of the changes, it grew the metal in 19 of the 24 that did (RPBE in 4, and rev-vdW-DF2 in 2 if every adsorbate crowds every other), and wrongly in 3 of the 11 that didn't. It was off by 78 K (16%; +58 K) in 18 lowest reported temperatures of growth, against 47 K for guessing, and by 267 K (50%; +255 K) in 8 of decomposition, or 126 K (24%; +37 K) with graphite, against 86 K. Temperatures outside 50 to 650 °C count as those ends, and without graphite 9 of the 15 precursors didn't decompose below 650 °C. Most of the processes that grew the metal burn the ligands of Ru, Rh or Ir, and none confirms the model's growth from a chloride, or of a silicide or an aluminide.", "Against the tabulated enthalpies of 26 whole reactions of 12 precursors (halides, carbonyls and RuO₄), for each molecule of precursor, the mean absolute error was 1.57 eV (47% of the mean size) in rev-vdW-DF2, 1.59 (47%) in r²SCAN+rVV10, 1.94 (57%) in optB88-vdW and 1.76 (52%) in RPBE. Every one was too far uphill in every method, so the methods' spread doesn't show this error. VASP repeated three of them in all but RPBE, and was a further 0.05 to 0.36 eV uphill (2% to 13% of the error). In rev-vdW-DF2, 93 differences between them of over 0.3 eV (5.1 on average) were 15% off, and 95% had the right sign. So rev-vdW-DF2 missed our pass mark (0.5 eV and 15%). For 3 that burn two precursors' ligands, the mean absolute error was 5.53 eV (8.9% of the mean size) in rev-vdW-DF2, 4.46 (7.1%) in r²SCAN+rVV10, 5.67 (9.1%) in optB88-vdW and 4.88 (7.8%) in RPBE. So rev-vdW-DF2 missed our pass mark (the same).", "Against 15 barriers of small molecules on Ru, Rh, Ir and NiAl, derived from measurements (three are those of functionals that match molecular beams, one of them RPBE), the mean absolute error was 0.41 eV (46% of the mean size) in rev-vdW-DF2, 0.50 (55%) in r²SCAN+rVV10, 0.35 (39%) in optB88-vdW and 0.16 (18%) in RPBE. On average rev-vdW-DF2 put the 7 from the gas 0.56 eV (77%) too low, the 5 splittings on the surface 0.29 eV (31%) too low and the 3 recombinations 0.28 eV (22%) too high. In rev-vdW-DF2, 29 differences between them of over 0.2 eV (0.87 on average) were 58% off, and 86% had the right sign. So rev-vdW-DF2 missed our pass mark (0.2 eV and 25%, with differences under 50% off and 85% right in sign). RPBE met it. Trends between faces are barely tested. No measured case had a halogen, a precursor or a large ligand, or was on Mo or a silicide.", "Against 9 binding energies of H, O and small molecules on Ru, Rh and Ir, derived from measurements, the mean absolute error was 0.33 eV (29% of the mean size) in rev-vdW-DF2, 0.49 (43%) in r²SCAN+rVV10, 0.33 (29%) in optB88-vdW and 0.29 (25%) in RPBE. In rev-vdW-DF2, all of them were too strong. RPBE's error is mostly that of NH₃ and two alkanes, which it binds too weakly or not at all. In rev-vdW-DF2, 7 differences between them of over 0.2 eV (0.61 on average) were 25% off, and 100% had the right sign. So rev-vdW-DF2 missed our pass mark (0.2 eV and 25%, with differences under 50% off and 85% right in sign). Trends between faces are barely tested. No measured case had a halogen, a precursor or a large ligand, or was on Mo or a compound."], "this_network": {"fragments": 46, "steps": {"with a saddle": 94, "with no saddle on their lowest proposed path": 3}, "layers": 11}, "how_steps_are_given": "Each functional's list is the reaction energy and the barrier (electronic, in eV), and log10 of the rate constant per second at 200, 300 and 400 °C. All are for the bare face, and count from reactants that lie apart, so crowding changes them. A rate is the constant times each reactant's coverage, and a landing's is for one site at its dose's pressure. The bonds and the prefactor are rev-vdW-DF2's, and the prefactor goes with the electronic barrier at 300 °C. The lists of fastest steps rank only scissions, chosen transfers and desorption, and not additions or most other reverse steps, which may be faster.", "cycle": {"simulation": "rev-vdW-DF2's at 325 °C", "outcome": "self-limited growth", "its last cycle's balance for each Ru atom, to two figures, without traces but with side reactions, which an endless supply of gas can make huge": "RuO4(g) + 73000 HCOOH(g) → Ru(s) + 66000 CO2(g) + 6600 CO(g) + 66000 H2(g) + 6600 H2O(g)", "route": "One closed route along that cycle's net flows, for one unit of Ru. Others run beside it, so its net reaction needn't be the balance.", "net": {"reaction": "RuO4(g) + 4 HCOOH(g) → Ru(s) + 4 CO2(g) + 4 H2O(g)", "electronic energy, and free energy at 200, 300 and 400 °C with each gas at 1 bar, in eV": {"rev-vdW-DF2": [-6.34, -8.24, -8.62, -9.01], "r²SCAN+rVV10": [-6.9, -8.79, -9.18, -9.57], "optB88-vdW": [-6.23, -8.12, -8.5, -8.89], "RPBE": [-6.45, -8.34, -8.73, -9.12]}, "agreement": "The functionals agree on the sign at 300 °C, where they differ by up to 0.68 eV, or 8% of its mean size.", "by_other_methods": {"about": "Enthalpy at 298 K, partly from measurement. The gases and the solid's free atoms are in each method, in Gaussians, with rev-vdW-DF2's vibrations. The atoms condense by their elements' measured enthalpies of sublimation (CRC Handbook, 2000), and a compound forms from its elements in rev-vdW-DF2. It has no spin–orbit coupling, whose lowering of a heavy atom would put deposition further downhill. No rate or simulation uses it. Against the tabulated enthalpies of 12 reductions of gaseous halides and oxides by H₂, the mean absolute error was 0.46 eV (20% of the mean size) in ωB97M-V, 0.55 (23%) in ωB97M(2) and 0.35 (15%) in CCSD(T). So ωB97M-V missed our pass mark (0.5 eV and 15%). On the 26 reactions by which the slabs' methods were checked, the mean absolute error was 0.72 eV (21% of the mean size) in ωB97M-V, 0.85 (25%) in ωB97M(2) and 0.32 (9.4%) in CCSD(T). On the 3 that burn ligands, the mean absolute error was 1.68 eV (2.7% of the mean size) in ωB97M-V, 1.68 (2.7%) in ωB97M(2) and 0.32 (2.1%) in CCSD(T) (on the 1 that gave a value). No scored case had Rh or Ir.", "enthalpy_at_25_°C_eV": {"CCSD(T)": -8.52, "ωB97M-V": -10.05, "ωB97M(2)": -7.9}}}, "doses": [{"dose": "RuO4", "sum": "RuO4(g) → Ru(s) + 4 O*", "steps": [{"step": "RuO4(g) → RuO4*", "rev-vdW-DF2": [-4.7, 0.0, 3.8, 3.8, 3.7], "r²SCAN+rVV10": [-5.44, 0.0, 3.8, 3.8, 3.7], "optB88-vdW": [-4.7, 0.0, 3.8, 3.8, 3.7], "RPBE": [-2.85, 0.0, 3.8, 3.8, 3.7]}, {"step": "RuO4* → RuO3* + O*, with no saddle by assumption", "note": "Many starts of RuO4* fell apart as they relaxed on the learned potential PET-MAD, so the simulation lets it split and rejoin with no saddle, beside any path that has one. DFT didn't test that.", "reaction_energy_eV": {"rev-vdW-DF2": -1.22, "r²SCAN+rVV10": -1.35, "optB88-vdW": -1.2, "RPBE": -1.35}}, {"step": "RuO3* → RuO2* + O*", "rev-vdW-DF2": [-0.76, 0.35, 9.2, 9.8, 10.3], "r²SCAN+rVV10": [-0.84, 0.37, 9.0, 9.7, 10.1], "optB88-vdW": [-0.76, 0.34, 9.2, 9.9, 10.3], "RPBE": [-0.4, 0.48, 7.8, 8.7, 9.3], "bonds_at_the_saddle": "Ru–O 2.14 Å", "log10_prefactor": 12.9}, {"step": "RuO2* → RuO* + O*", "rev-vdW-DF2": [-0.41, 0.2, 10.8, 11.2, 11.4], "r²SCAN+rVV10": [-0.41, 0.19, 10.9, 11.3, 11.5], "optB88-vdW": [-0.41, 0.2, 10.8, 11.2, 11.5], "RPBE": [-0.72, 0.21, 10.7, 11.1, 11.4], "bonds_at_the_saddle": "Ru–O 2.40 Å", "log10_prefactor": 13.0}, {"step": "RuO* → Ru(s) + O*, as at a kink, with no saddle by assumption", "reaction_energy_eV": {"rev-vdW-DF2": -1.85, "r²SCAN+rVV10": -2.03, "optB88-vdW": -1.77, "RPBE": -1.39}}]}, {"dose": "HCOOH", "sum": "4 HCOOH(g) + 4 O* → 4 CO2(g) + 4 H2O(g)", "steps": [{"step": "HCOOH(g) → HCOOH*", "times": "4", "rev-vdW-DF2": [-0.84, 0.0, 5.1, 5.0, 5.0], "r²SCAN+rVV10": [-1.02, 0.0, 5.1, 5.0, 5.0], "optB88-vdW": [-0.86, 0.0, 5.1, 5.0, 5.0], "RPBE": [-0.19, 0.0, 3.1, 2.9, 2.8]}, {"step": "HCOOH* + O* → HCOO* + OH*", "times": "4", "rev-vdW-DF2": [-0.34, 9.3, 10.0, 10.4], "r²SCAN+rVV10": [-0.42, 8.5, 9.3, 9.9], "optB88-vdW": [-0.36, 9.4, 10.1, 10.6], "RPBE": [-0.19, 0.45, 9.4, 10.0, 10.5], "bonds_at_the_saddle": "O–H 1.23 Å, H–O 1.20 Å", "log10_prefactor": 14.0}, {"step": "HCOO* → CO2* + H*", "times": "4", "rev-vdW-DF2": [0.19, 0.72, 6.8, 7.8, 8.6], "r²SCAN+rVV10": [0.12, 0.65, 7.5, 8.4, 9.1], "optB88-vdW": [0.33, 0.85, 5.4, 6.7, 7.6], "RPBE": [0.35, 0.86, 5.3, 6.6, 7.6], "bonds_at_the_saddle": "C–H 1.45 Å", "log10_prefactor": 14.2}, {"step": "CO2* → CO2(g)", "times": "4", "rev-vdW-DF2": [0.5, 0.5, 10.9, 11.8, 12.4], "r²SCAN+rVV10": [0.74, 0.74, 8.3, 9.7, 10.6], "optB88-vdW": [0.45, 0.45, 11.4, 12.2, 12.8], "RPBE": [-0.37, 0.0, 13.0, 13.1, 13.1], "log10_prefactor": 16.2}, {"step": "OH* + H* → H2O*", "times": "4", "rev-vdW-DF2": [0.53, 1.34, -0.1, 2.3, 4.0], "r²SCAN+rVV10": [0.62, 1.49, -1.8, 0.9, 2.8], "optB88-vdW": [0.49, 1.33, 0.0, 2.4, 4.1], "RPBE": [0.28, 1.17, 1.7, 3.8, 5.3], "bonds_at_the_saddle": "O–H 1.45 Å", "log10_prefactor": 14.0}, {"step": "H2O* → H2O(g)", "times": "4", "rev-vdW-DF2": [0.61, 0.61, 9.0, 9.9, 10.6], "r²SCAN+rVV10": [0.74, 0.74, 7.6, 8.8, 9.6], "optB88-vdW": [0.61, 0.61, 9.0, 10.0, 10.6], "RPBE": [0.17, 0.17, 13.0, 13.1, 13.1], "log10_prefactor": 15.3}]}]}, "competing_reactions": {"fastest_steps_of_each_reactant_and_ligand": {"RuO4*": [{"step": "RuO4* → RuO3* + O*, with no saddle by assumption", "values": "as above"}, {"step": "RuO4* → RuO3* + O*", "note": "In DFT further bonds parted beyond its top.", "rev-vdW-DF2": [-1.22, 0.13, 10.3, 10.6, 10.7], "r²SCAN+rVV10": [-1.35, 0.08, 10.8, 11.0, 11.1], "optB88-vdW": [-1.2, 0.14, 10.1, 10.4, 10.6], "RPBE": [-1.35, 0.22, 9.3, 9.7, 10.0], "bonds_at_the_saddle": "Ru–O 2.11 Å", "log10_prefactor": 11.7}, {"step": "RuO4* → RuO4(g)", "rev-vdW-DF2": [4.7, 4.7, -33.4, -24.8, -18.8], "r²SCAN+rVV10": [5.44, 5.44, -41.3, -31.3, -24.3], "optB88-vdW": [4.7, 4.7, -33.4, -24.8, -18.8], "RPBE": [2.85, 2.85, -13.8, -8.6, -5.0], "log10_prefactor": 16.5}], "HCOOH*": [{"step": "HCOOH* → HCOO* + H*", "rev-vdW-DF2": [-1.07, 0.31, 11.7, 12.0, 12.2], "r²SCAN+rVV10": [-1.23, 0.32, 11.6, 11.9, 12.1], "optB88-vdW": [-1.06, 0.33, 11.6, 11.9, 12.1], "RPBE": [-0.86, 0.39, 10.9, 11.4, 11.7], "bonds_at_the_saddle": "O–H 1.45 Å", "log10_prefactor": 14.7}, {"step": "HCOOH* → COOH* + H*", "rev-vdW-DF2": [-0.73, 0.22, 10.9, 11.1, 11.2], "r²SCAN+rVV10": [-0.86, 0.06, 12.6, 12.6, 12.5], "optB88-vdW": [-0.64, 0.34, 9.6, 10.1, 10.4], "RPBE": [-0.55, 0.55, 7.4, 8.3, 8.8], "bonds_at_the_saddle": "C–H 1.35 Å", "log10_prefactor": 13.1}, {"step": "HCOOH* → HCO* + OH*", "rev-vdW-DF2": [-0.51, 0.26, 9.7, 10.1, 10.4], "r²SCAN+rVV10": [-0.65, 0.23, 10.1, 10.4, 10.7], "optB88-vdW": [0.25, 9.8, 10.2, 10.5], "RPBE": [-0.05, 0.57, 6.5, 7.4, 8.1], "bonds_at_the_saddle": "C–O 1.95 Å", "log10_prefactor": 12.4}, {"step": "HCOOH* → HCOOH(g)", "rev-vdW-DF2": [0.84, 0.84, 8.0, 9.4, 10.4], "r²SCAN+rVV10": [1.02, 1.02, 6.1, 7.8, 9.0], "optB88-vdW": [0.86, 0.86, 7.7, 9.2, 10.2], "RPBE": [0.19, 0.19, 13.0, 13.1, 13.1], "log10_prefactor": 16.8}]}, "the_precursor_alone": {"about": "One dose and purge of the precursor on the clean face at 400 °C, in rev-vdW-DF2's simulation.", "gases_given_off_less_taken_up_per_nm2": {"RuO4(g)": -3.5, "RuO3(g)": 0.018}, "left_on_each_nm2": {"O*": 14}, "one_of_its_routes": "RuO4(g) → Ru(s) + 4 O*", "steps": [{"step": "RuO4(g) → RuO4*", "values": "as above"}, {"step": "RuO4* → RuO3* + O*, with no saddle by assumption", "values": "as above"}, {"step": "RuO3* → RuO2* + O*", "values": "as above"}, {"step": "RuO2* → RuO* + O*", "values": "as above"}, {"step": "RuO* → Ru(s) + O*, as at a kink, with no saddle by assumption", "values": "as above"}]}, "by_thermodynamics": {"about": "Each reactant's most favourable overall reaction by itself or with the film, whatever its rate, among the calculated solids and this network's gases, by rev-vdW-DF2's free energy at 300 °C.", "RuO4": {"reaction": "Ru(s) + RuO4(g) → 2 RuO2(s)", "electronic energy, and free energy at 200, 300 and 400 °C with each gas at 1 bar, in eV": {"rev-vdW-DF2": [-3.74, -2.61, -2.39, -2.17], "r²SCAN+rVV10": [-4.71, -3.58, -3.36, -3.14], "optB88-vdW": [-4.13, -3.0, -2.77, -2.55], "RPBE": [-1.54, -0.41, -0.18, 0.04]}, "agreement": "The functionals agree on the sign at 300 °C, where they differ by up to 3.18 eV, or 146% of its mean size."}, "HCOOH": {"reaction": "HCOOH(g) → 3/4 CO2(g) + 1/4 CH4(g) + 1/2 H2O(g)", "electronic energy, and free energy at 200, 300 and 400 °C with each gas at 1 bar, in eV": {"rev-vdW-DF2": [-0.48, -0.78, -0.84, -0.9], "r²SCAN+rVV10": [-0.51, -0.81, -0.87, -0.93], "optB88-vdW": [-0.5, -0.8, -0.86, -0.92], "RPBE": [-0.62, -0.92, -0.98, -1.04]}, "agreement": "The functionals agree on the sign at 300 °C, where they differ by up to 0.14 eV, or 16% of its mean size."}}, "decomposition_in_the_gas": {"method": "Single points in Gaussian bases in our DFT code, on PBE0-D3(BJ) structures, for the single steps that a search with the learned potential OrbMol-v2 found likeliest. Saddles have transition-state theory's rates, and bonds that break without one a ceiling, from rejoining at every collision. The rates are for 10 Pa of the vapour in 100 Pa of N2, and are forward ones alone, so less is lost where the products rejoin. Surfaces, chains and routes of several steps aren't counted, and can be far faster. Against 5 measured rates of silanes' and aluminium alkyls' eliminations at high pressure, the rates were off by a mean factor of 18.1 in ωB97M-V, 19.8 in PBE0-D3(BJ) and 86.0 in r²SCAN-D4. As free-energy barriers, in ωB97M-V, 8 differences between them of over 0.2 eV (0.68 on average) were 29% off, and 100% had the right sign. So ωB97M-V missed our pass mark (tenfold, with differences under 50% off and 85% right in sign). No transition metal's rate was checked, nor the slowing at low pressure. These rates aren't in the simulation.", "RuO4": {"fastest_at_400_°C": "RuO4 → RuO3 + O", "doubts": ["Some of these results are doubtful; see the notes after them."], "log10 of a ceiling on the calculated channels' forward rate per second at 200, 300 and 400 °C": {"ωB97M-V": [-20.2, -14.3, -10.3], "PBE0-D3(BJ)": [-25.2, -18.4, -13.7], "r²SCAN-D4": [-33.4, -25.1, -19.3], "ωB97M(2)": [-27.5, -20.3, -15.3], "CCSD(T)": [-25.0, -18.2, -13.6]}, "notes_on_the_results": {"doubts": ["The total lacks RuO4 → RuO2 + O2, which has no rate but may be faster."]}}, "HCOOH": {"fastest_at_400_°C": "HCOOH → H2O + CO", "log10 of the calculated channels' forward rate per second at 200, 300 and 400 °C": {"ωB97M-V": [-18.4, -13.1, -9.4], "PBE0-D3(BJ)": [-18.0, -12.8, -9.1], "r²SCAN-D4": [-16.7, -11.7, -8.2], "ωB97M(2)": [-18.3, -13.0, -9.3], "CCSD(T)": [-18.4, -13.1, -9.3]}}}}, "simulated_growth": {"about": "Simulated every 25 °C. Growth is the metal's atoms a nm² in the last cycle, and counts from 0.15. It's unlimited, as in chemical vapour deposition, if it's over 30 or if a dose of the precursor by itself still deposits over a quarter as much after 200 to 1,900 s of it, on the shared steps, which lack any traps or routes that this cycle's add. That deposit may then still be changing, by tenfold or more. What one reactant deposits otherwise is named at about that share, and etching is a net loss of the metal. Such rates assume an endless supply of gas. Self-limited growth needn't be saturated, since the cycle may clear the residues that stop a reactant by itself. A window is where growth is self-limited, the metal's share of the deposit is within 9 at.% of the film's, the precursor doesn't go on depositing with its residues, and no foreign solid is named. One is named only if it's favoured at the end of every dose (in unlimited growth, of the precursor's), among the elements and the incomplete set of compounds, nearly all binary, that were calculated. The face also has to hold over one atom a nm² of each of its foreign elements, even if only in whole ligands, so a solid may be favoured within a window too. Of several, the one that gains most for each of its atoms is named, though another may be more stable. All four functionals put every checked deposition from a halide, a carbonyl or RuO4 too far uphill, by about half of its enthalpy's mean size, so a lack of growth, or etching, may be false even where they agree.", "doubt": "RuO3 leaves as fast as its vapour pressure in the model allows at 425 to 650 °C in rev-vdW-DF2; 625 to 650 °C in r²SCAN+rVV10; 450 to 650 °C in optB88-vdW. That rate is an upper bound, and the pressure can be several powers of ten off, so any etching, onset or end of growth there is unsure. Up to 400 °C the film is etched as RuO3 in only some functionals (375 to 400 °C in RPBE), so that may be their error. At 375 °C that gas's vapour pressure is about 1e-7 Pa in rev-vdW-DF2, 1e-12 Pa in r²SCAN+rVV10, 1e-7 Pa in optB88-vdW and 1e4 Pa in RPBE.", "rev-vdW-DF2": {"outcomes": {"50 to 175 °C": "no growth of Ru, with solid RuO2 favoured", "200 °C": "no growth of Ru", "225 to 625 °C": "self-limited growth", "650 °C": "no growth of Ru"}, "°C": [100, 150, 200, 250, 300, 350, 400], "Ru in a cycle": [0, 0.009, 0.11, 3.2, 2.7, 2.4, 2.0], "Ru from the precursor alone": [0.013, 0, 0, 0, 0, 0, 0], "at_200_°C_where_the_cycles_give_no_growth": {"left_on_each_nm2": {"O*": 13}, "most_limiting_step": "HCOOH* + O* → HCOO* + OH*, in the dose and purge of HCOOH. Its barrier on the bare face is 0.46 eV. Made ten times faster both ways, it raises the growth a few cycles later from 0.11 to 3.7, the most of 12 tried that pile up no residue. Over the last 20 of 200 more cycles the mean growth is 3.7 with that haste, and 0.11 without."}}, "r²SCAN+rVV10": {"outcomes": {"50 to 275 °C": "no growth of Ru, with solid RuO2 favoured", "300 °C": "self-limited growth", "325 to 350 °C": "no growth of Ru, with solid RuO2 favoured", "375 to 400 °C": "self-limited growth, with solid RuO2 favoured", "425 to 525 °C": "self-limited growth", "550 °C": "self-limited growth; the precursor by itself deposits more if its residues can form RuO2", "575 to 650 °C": "unlimited growth, with solid RuO2 favoured; the precursor by itself deposits more if its residues can form RuO2"}, "°C": [100, 150, 200, 250, 300, 350, 400], "Ru in a cycle": [0, 0, 0, 0.033, 0.38, 0.1, 0.29], "Ru from the precursor alone": [0, 0.0074, 0.016, 0.0093, 0, 0, 0], "at_275_°C_where_the_cycles_give_no_growth": {"left_on_each_nm2": {"O*": 14}, "most_limiting_step": "HCOOH* + O* → HCOO* + OH*, in the dose and purge of HCOOH. Its barrier on the bare face is 0.54 eV. Made ten times faster both ways, it raises the growth a few cycles later from 0.091 to 1.6, the most of 12 tried that pile up no residue. Over the last 20 of 200 more cycles the mean growth is 1.6 with that haste, and 0.091 without."}}, "optB88-vdW": {"outcomes": {"50 to 150 °C": "no growth of Ru, with solid RuO2 favoured", "175 to 600 °C": "self-limited growth", "625 °C": "self-limited growth; the precursor by itself deposits more if its residues can form RuO2", "650 °C": "etching; the precursor by itself deposits more if its residues can form RuO2"}, "°C": [100, 150, 200, 250, 300, 350, 400], "Ru in a cycle": [0, 0.075, 3.6, 3.5, 3.4, 3.3, 3.0], "Ru from the precursor alone": [0.0052, 0, 0, 0, 0, 0, 0], "at_150_°C_where_the_cycles_give_no_growth": {"left_on_each_nm2": {"O*": 14}, "most_limiting_step": "HCOOH* + O* → HCOO* + OH*, in the dose and purge of HCOOH. Its barrier on the bare face is 0.44 eV. Made ten times faster both ways, it raises the growth a few cycles later from 0.075 to 3.6, the most of 9 tried that pile up no residue. Over the last 20 of 200 more cycles the mean growth is 3.6 with that haste, and 0.075 without."}}, "RPBE": {"outcomes": {"50 to 125 °C": "no growth of Ru", "150 to 325 °C": "no growth of Ru, with solid RuO2 favoured", "350 to 650 °C": "etching"}, "°C": [100, 150, 200, 250, 300, 350, 400], "Ru in a cycle": [0, 0, 0, 0, 0, -0.8, -1.4], "Ru from the precursor alone": [0, 0, 0, 0, 0, -0.19, -1.5], "at_325_°C_where_the_cycles_give_no_growth": {"left_on_each_nm2": {"O*": 13}}}, "rev-vdW-DF2, if every adsorbate crowds every other": {"50 to 175 °C": "no growth of Ru, with solid RuO2 favoured", "200 °C": "no growth of Ru", "225 to 275 °C": "self-limited growth", "300 °C": "no growth of Ru, with solid RuO2 favoured", "325 to 650 °C": "self-limited growth"}}, "one_simulated_cycle": {"about": "Cycle 3 of rev-vdW-DF2's simulation at 325 °C, on each nm². Only the largest amounts are given.", "doses": [{"dose": "RuO4", "gases_given_off_less_taken_up": {"RuO4(g)": -2.6, "CO(g)": 0.045, "CO2(g)": 0.0093}, "left_after_its_purge": {"O*": 14}}, {"dose": "HCOOH", "gases_given_off_less_taken_up": {"HCOOH(g)": -190000, "CO2(g)": 170000, "H2(g)": 170000, "H2O(g)": 17000, "CO(g)": 17000}, "left_after_its_purge": {"O*": 3.6, "CO*": 0.055}}]}, "simulated_window_up_to_400_°C": {"rev-vdW-DF2": "225 to 400 °C", "r²SCAN+rVV10": "300 °C", "optB88-vdW": "175 to 400 °C", "RPBE": "none", "agreement": "The functionals disagree on whether there is one.", "rev-vdW-DF2, if every adsorbate crowds every other": "225 to 275 and 325 to 400 °C", "caveat": "Within rev-vdW-DF2's window, a long dose of the precursor by itself favours solid RuO2. It might go on decomposing on that solid, which the model can't show, so a real window may end far lower.", "solids_within_a_cycle": "At 325 °C rev-vdW-DF2 favours solid RuO2 after RuO4, by 0.19 eV an atom. The model keeps such atoms on top, for another dose to remove, so a real film may be less pure, or that solid.", "self-limited growth, without the window's other conditions": {"rev-vdW-DF2": "225 to 400 °C", "r²SCAN+rVV10": "300 and 375 to 400 °C", "optB88-vdW": "175 to 400 °C", "RPBE": "none"}}}